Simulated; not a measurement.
{"formula": "Lu4Zr3O12", "space_group": "P1", "property": "point defect", "of": {"defect": "Al on Zr's site", "site": ["Zr", "1a", 0.3924, 0.6916, 0.8607]}, "method": {"name": "r²SCAN supercell at one k-point, searched from several starting structures in PBEsol, corrected for its size, and set against HSE06's band edges", "program": "VASP 6.6.1, with our DFT code for the band edges and the permittivity, and pydefect 0.10.1 for the correction", "known_error": "Twenty-four acceptors' levels were 0.26 eV from measured ones on average, and mostly too deep; formation energies were 0.5 eV off for Schottky and Frenkel pairs, nearly all in halides, and a like calculation of neutral oxygen vacancies was 0.8 eV off."}, "notes": ["This Al has no valence electron left to give once the defect's charge is −1, so at +1 the further holes are on the host's atoms. Only the nearest neighbours are listed, so longer bonds may be left out.", "The remaining notes are on the crystal's structure and ground state.", "The gap in r²SCAN is typically 20 to 30% too narrow, by our tests."], "caution": "Some of these results are doubtful; see the notes after them.", "values": {"stable_charges": null, "transition_levels": null, "formation_energy_with_fermi_level_at_valence_band_top_eV": null, "formation_energy_with_fermi_level_in_mid_gap_eV": null}, "structure": {"cell": {"a": 6.299, "b": 6.316, "c": 6.323, "alpha": 99.11, "beta": 99.59, "gamma": 99.35}, "sites": [["Lu", "1a", 0, 0, 0], ["Lu", "1a", 0.0888, 0.5499, 0.2497], ["Lu", "1a", 0.5334, 0.2961, 0.1751], ["Lu", "1a", 0.7014, 0.8251, 0.469], ["Zr", "1a", 0.2505, 0.0791, 0.5487], ["Zr", "1a", 0.3924, 0.6916, 0.8607], ["Zr", "1a", 0.7807, 0.3843, 0.7216], ["O", "1a", 0.0733, 0.5954, 0.9026], ["O", "1a", 0.2138, 0.256, 0.2942], ["O", "1a", 0.3155, 0.7618, 0.544], ["O", "1a", 0.3358, 0.0069, 0.9359], ["O", "1a", 0.4482, 0.3698, 0.7642], ["O", "1a", 0.4697, 0.6304, 0.1752], ["O", "1a", 0.5707, 0.1211, 0.4586], ["O", "1a", 0.7136, 0.7542, 0.8036], ["O", "1a", 0.817, 0.5025, 0.442], ["O", "1a", 0.8163, 0.2733, 0.0268], ["O", "1a", 0.9744, 0.125, 0.6782], ["O", "1a", 0.9806, 0.8699, 0.2945]], "relaxed_in": "r²SCAN", "starting_structure": "a guess, made by putting other elements into another crystal's structure, and relaxing or resizing it with learned potentials"}, "ground_state": {"method": "r²SCAN", "program": "our DFT code", "energy_above_hull_meV_per_atom": 0, "magnetic_order": "none"}, "notes_on_the_results": {"notes": ["Charges from +3 to −1 were calculated, in a supercell of 76 atoms whose images lie 9.6 Å apart. There, at one mean-value k-point, away from Γ, VASP relaxed 17 defect structures with PBEsol, and then, with r²SCAN, the best at each charge that the defect held. A relaxation stops, often at its first step in the second functional, once it is predicted to gain under 4 meV more in the first or 8 meV in the second, and that gain is counted. One that runs out of steps may have up to 50 meV left. The size correction (after Kumagai and Oba) uses a static permittivity of 19 to 23 by axis. Of three sites it is on the one that is lowest at a charge of −1, by 0.72 and 0.73 eV in PBEsol. Its other charges were started only there, and on another site its levels may differ.", "The band edges are HSE06's, by our DFT code, 6.0 eV apart. Aligned by the mean electrostatic potential, HSE06's valence-band top lies 0.89 eV below r²SCAN's, and its conduction-band bottom 0.39 eV above r²SCAN's, whose gap is 4.67 eV with the supercell's settings. Unless it is said below, a deep level stays put while those edges move, so its depth changes by that edge's shift.", "The defect's levels aren't settled, since r²SCAN puts Lu's 4f levels so high that they make much of the valence-band top, and would take a hole that belongs elsewhere.", "What follows is what came out all the same, and none of it is settled. As the Fermi level rises through the gap, the defect's charge goes from +1 to 0, then −1. (+1/0) lies 1.08 eV above the valence-band top and 4.87 eV below the conduction-band bottom. (0/−1) lies 1.12 eV above the valence-band top and 4.83 eV below the conduction-band bottom: its hole traps itself on a single O (one with 1 Al and 3 Lu neighbours). That comes from the closed shell's own orbital, counted from the band edge, which avoids the self-interaction that spreads such a carrier. This level moves with that edge, so HSE06's shift is no part of its depth.", "At a charge of −1, it has 6 O at 1.95 to 2.01 Å, where Zr had 6 O at 2.07 to 2.13 Å. At a charge of +1, it has 6 O at 1.80 to 2.06 Å, where Zr had 6 O at 2.07 to 2.13 Å, and lies 0.3 Å off the site, and one O atom has moved 1.1 Å off its site, and two O have formed a bond of 1.54 Å. At a charge of 0 the defect has the trapped hole. 69% of its orbital is on one O, with 8% on another O nearby. The first O's bond to Al, of 1.95 Å, hardly changes, and its 3 bonds to Lu, of 2.22 to 2.46 Å, lengthen by between 0.08 and 0.44 Å. The O moves 0.30 Å relative to those neighbours.", "Formation energy, not settled: 0.31 eV with the Fermi level in mid-gap (1.08 eV at the valence-band top and −2.67 eV at the conduction-band bottom), under the conditions of growth that favour the defect most, with chemical potentials, counted from the elements at 0 K, of −6.79 eV for Al and −9.13 eV for Zr, in equilibrium with O₂ gas at 1000 K and 1 bar, solid Lu₂O₃ from the Materials Project and solid Lu₃Al₅O₁₂ from the Materials Project. Where the energy is below zero, the defect would form until it had moved the Fermi level.", "At a charge of 0 the defect can capture an electron from the conduction-band bottom, which frees 4.83 eV. Its luminescence isn't settled, since its levels aren't, so these numbers are only for information. The atoms then move, by 3.8 amu^½ Å in mass-weighted distance, and give 1.19 eV to phonons, so the emission peaks at 3.64 eV. Of that relaxation, 0.33 eV is the correction for the cell's size, mostly for the ions' polarisation beyond it. The motion and its forces are only those within the cell. By the forces that set off that motion, the phonons' mean energy is 51 meV, and so the Huang–Rhys factor is 23. That makes the band 0.58 eV wide at half its height in the cold, and 0.67 eV at 300 K. The two states' parabolas cross 2.8 eV up, which is the classical barrier to capture without light. Any error in HSE06's gap passes into these energies.", "Another form of this crystal is 2 meV per atom lower, so this one may be unstable to a distortion that this supercell can't hold."]}, "run_times": {"this_property": ["Our DFT code, r²SCAN single point (19 atoms, 48 k-points): 23 s on 4 vCPUs (AMD EPYC).", "Our DFT code, HSE06 single point with band energies (19 atoms, 3×3×3 k-mesh, bands at 9 k-points): 3.9 min on 16 vCPUs (AMD EPYC).", "Our DFT code, r²SCAN single point with band energies (19 atoms, 100 k-points, bands at 4 k-points): 18 s on 16 vCPUs (AMD EPYC).", "Our DFT code, r²SCAN DFPT Γ-point phonons, permittivity and Born charges with their ground state (19 atoms, 48 k-points, further k-points of its own for the field's response): 88 s on 16 vCPUs (AMD EPYC).", "pydefect, finite-size charge corrections, 25 runs: 2 to 4 s each on 4 vCPUs (AMD EPYC), summing to 67 s.", "Its runs, timed or not, include those on the perfect crystal, and any on an element, but not those behind its hull of competing phases."]}}